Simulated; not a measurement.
{"formula": "GaI2", "space_group": "R3c", "property": "band gap", "method": {"name": "HSE06, without phonons or spin–orbit coupling, but for the values that name the coupling", "program": "dft", "known_error": "In our tests on 31 oxides and halides of Zn, Cd, Ga, In, Ge, Sn or Sb, HSE06's gap was nearly always narrower than the measured one, by 0.55 eV on average."}, "notes": ["HSE06's band edges were sought on its k-mesh, at points where the ground state's bands lie at or near their edges, and where its own levels pointed to a narrower gap. So a place that symmetry doesn't fix is usually taken from those bands, and is only rough.", "The change that spin–orbit coupling makes to the gap is from HSE06 made self-consistent with it.", "Coordinates of k are in the reciprocal axes of the conventional cell.", "The remaining notes are on the crystal's structure and ground state.", "A real form can lie above another if it is made at high pressure or temperature. DFT can also misrank two forms, as r²SCAN puts rutile above anatase, and hcp Co above bcc."], "structure": {"cell": {"a": 25.233, "c": 7.542}, "sites": [["Ga", "18b", -0.0016, 0.1936, 0], ["Ga", "18b", 0.0125, 0.1626, 0.4968], ["I", "18b", -0.0037, 0.0943, 0.8958], ["I", "18b", 0.0774, 0.4053, 0.4047], ["I", "18b", 0.0784, 0.5098, 0.8441], ["I", "18b", 0.1674, 0.4117, 0.8826]], "relaxed_in": "r²SCAN+rVV10", "starting_structure": "a measured one from the Crystallography Open Database"}, "values": {"band_gap_eV": 2.93, "gap_type": "indirect", "valence_top_at": "Γ", "conduction_bottom_at": "near k = (1, 0, 0.25)", "least_direct_gap_eV": 3.07, "least_direct_gap_at": "near k = (0.88, 0.01, 0.22)", "band_gap_with_spin_orbit_eV": 2.85, "least_direct_gap_with_spin_orbit_eV": 2.96}, "ground_state": {"method": "r²SCAN+rVV10", "program": "dft", "energy_above_hull_meV_per_atom": 14, "band_gap_eV": 2.38, "band_gap_with_spin_orbit_eV": 2.29, "magnetic_order": "none"}, "notes_on_the_results": {"notes": ["The remaining notes are on the crystal's structure and ground state.", "The crystal lies 14 meV per atom above another structure of this formula, one built by analogy with a form of GaIBr, in space group C2/m."]}, "run_times": {"this_property": ["HSE06 single point with band energies, 2 runs (36 atoms, 4 k-points): 2.3 min (bands at 2 k-points) and 5.0 min (bands at 4 k-points) on 32 vCPUs (Intel Xeon).", "HSE06+SOC single point with band energies (36 atoms, 4 k-points, bands at 2 k-points): 48 min on 32 vCPUs (Intel Xeon).", "Together these used 29 vCPU-hours."]}}